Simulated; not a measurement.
{"property": "capture of carriers at a defect's level", "host": "wurtzite GaN", "formula": "GaN", "space_group": "P6_3mc", "defect": "Al on a site of Ga next to Li on a site of Ga", "symbol": "Al_Ga–Li_Ga", "level": "(-1/-2)", "series": ["Capture at the levels of Al_Ga–Li_Ga in wurtzite GaN", "Capture at the (-1/-2) level of Al_Ga in wurtzite GaN, alone and with a neighbouring defect", "Capture at the (-1/-2) level of Li_Ga in wurtzite GaN, alone and with a neighbouring defect"], "method": "Every value is calculated by DFT, and not measured, in our plane-wave PAW DFT code. Each is under its method's name: the screened hybrid HSE06; DD-r²SCAN, which is r²SCAN with a share of 1/ε∞ = 0.184 of unscreened exact exchange; the middle-range hybrid HISS; or plain r²SCAN, whose gap is too narrow. The cell has 156 sites, on r²SCAN's lattice, with one mean-value k-point and smooth cutoffs centred on 480 eV (HSE06 and HISS) and 510 eV (DD-r²SCAN and r²SCAN). Each charge's start came from a search of many sites, shapes and spins in r²SCAN and HSE06, on an earlier build. HSE06 relaxed those starts. To find two states that a downhill path joins, one charge's structure is then given the other charge and relaxed. Each method relaxed both states at those spins, and followed each along the line through the minima, with closed shells kept unpolarised. Lower electronic states were searched for at both minima's structures, and not at the other points. The points take a looser SCF tolerance than the default, which moved a test's energy by under 0.2 meV. Where the carrier leaves its orbital on the defect, the difference of the two curves is extended as a straight line. Levels have Kumagai and Oba's correction (Phys. Rev. B 89, 195205), and count from that method's own band edges. The ions beyond the cell are added, as a second vibration that a point charge displaces, to the relaxation energies, Huang–Rhys factors, light, barriers and cross-sections. Cross-sections follow Alkauskas, Yan and Van de Walle (Phys. Rev. B 90, 075202), on each method's anharmonic curves. All take HSE06's electron–phonon coupling with the bands within 26 meV of the edge, uncorrected for the cell's charge, and a point charge's Sommerfeld factor at HSE06's harmonic mean mass. That analysis is by our own code. There is no spin–orbit coupling, dispersion term, vibrational entropy or narrowing of the gap by vibrations.", "lab_check": {"result": "This kind missed most of the marks that were set before it was compared with measurements. Only its levels passed. The figures are HSE06's, mostly for Si, Ge and GaN, and no gate oxide or silicon nitride was checked.", "levels": "Passed in HSE06 and DD-r²SCAN, and missed in the other two. 55 of 57 were found, and missed by 0.13 eV on average (10% of the gap), and by up to 0.67. DD-r²SCAN's missed by 0.13, HISS's by 0.18 and r²SCAN's by 0.28. Differences within a host missed by 0.14 eV, which is 90% of their mean size, though those over 0.2 eV had the right sign in 93% of pairs. The only three in oxides (Ga₂O₃ and ZnO) were all about 0.4 eV too shallow (34 to 71% of their depth). HSE06's gaps of GaN and AlN are 8% too narrow, and the other hybrids' 5 to 16% too wide. Oxides' gaps may be further off.", "relaxation_energies": "Missed. 20 were too large by 0.17 eV on average (53% of the measured mean), as an offset and not a factor, and the other hybrids' were larger still. In GaN about 0.07 eV of that comes from how the measured ones are defined. Changes within a host were good to 28%, and those over 0.1 eV had the right sign in 96% of pairs. Ten phonon energies were 37% too low, largely as they leave out the ions beyond the cell.", "light": "Missed. All 16 energies were too low, by 0.45 eV on average (17%; DD-r²SCAN's missed by 12% and HISS's by 11%) and by up to 1.3 in ZnO, though changes over 0.2 eV within a host all had the right sign. Ten widths in GaN were within 11% on average, but their order was unreliable.", "cross_sections": "Missed badly. 30 of 44 got a value. The 16 that release under three times their relaxation energy were off by a median factor of 10, and by up to 10⁵. The other 14 were off by a median factor of about 6,000, and by up to 10¹⁰ or more, nearly all too low, as were all 7 at attractive centres.", "barriers": "Missed. The cross-sections' own had a value for only 11, which missed by 0.02 eV on average, or as much as their size. Of the 16 classical barriers on the curves, 8 were under 0.1 eV, and the rest were 0.12 to 2.3 eV. So a high barrier or a small cross-section here doesn't show that the real capture is slow."}, "known_error": "A random sample, of 69 levels of 25 defects, was repeated in HSE06 in a cell about twice as large, at one k-point. In gaps over 2 eV the levels moved by 0.3% of the gap on average, the relaxation energies by 1.5% of their mean and the barriers by 5% of theirs. In narrower gaps those were 1.3%, 7% and 27%, the last mostly in a few cases. Cross-sections typically moved under twofold, but at worst by over 10⁵ (in Ge). By the later, fuller set of those repeats, about one in nine distances between the minima, and one in seven Huang–Rhys factors, moved by 10% or more. Searching 26 crossings in all coordinates changed their barriers by about 20% of their mean, and lowered 5 by over 0.1 eV. In a small cell, VASP's HSE06 repeated 172 sums of the two relaxation energies to 0.3% of their mean in the wider gaps, and to 0.5% in the narrower. In one more it ended in another electronic state, and was 55% higher. A barrier that rests on an extended curve is rough. Searching 61 defects again, with three times the random moves, found a lower state at 7 of their 183 stable charges (4%).", "definitions": "Q is the mass-weighted distance along the straight line from the higher charge's minimum (x = 0) to the lower's (x = 1). A charge's relaxation energy is its energy at the other's structure above its own minimum. Its phonon energy is from the cell's curvature along Q about that minimum, and its Huang–Rhys factor counts the phonons in its relaxation. A barrier on the curves is the least classical energy at which the two states meet, with the carrier at its band's edge. Tunnelling or a crossing off the line can make a real activation energy far lower, and a repulsive centre's field adds to it. Marcus's is (released − λ)²/4λ, for the mean relaxation energy λ, where the two are within twofold. A capture is inverted if it releases more than the final charge's relaxation energy. Light's energies are vertical ones, between the level and that band's edge. They're given where they lie in the gap and both charges keep the carrier on the defect, and don't show that it glows. A width is at half height, for a Gaussian. It takes one vibration along the line for all those in the cell, and so is narrower than they would give wherever soft and stiff ones both take part. A cross-section is for direct capture by many phonons alone, into one final structure, and is the coefficient over √(3kT/m), with the density-of-states mass. It leaves out capture through excited or hydrogen-like states, other vibrations, Auger capture and light, so a real one can be far larger. The carrier is taken to be in its band, though many oxides trap holes by themselves. A host's atom between the sites, with an empty site beside it, has sometimes just swung aside by about 1 Å, with its bonds whole. A small v is a vacancy.", "notes_with_values_in_HSE06_unless_they_name_another_method": ["Some of these results are doubtful; see the notes after them."], "band_gap_eV": {"HSE06": 3.21, "DD-r²SCAN": 3.69, "HISS": 4.06, "r²SCAN": 2.36}, "level_above_valence_band_eV": {"HSE06": 1.16, "DD-r²SCAN": 1.45, "HISS": 1.59, "r²SCAN": 0.7}, "distance_between_the_minima_u½Å": {"HSE06": 1.79, "DD-r²SCAN": 1.83, "HISS": 1.93, "r²SCAN": 1.43}, "longest_move_of_an_atom_Å": {"HSE06": 0.24, "DD-r²SCAN": 0.25, "HISS": 0.28, "r²SCAN": 0.19}, "part_of_each_relaxation_energy_from_ions_beyond_the_cell_eV": 0.14, "states": [{"charge": -1, "net_spin_μB": 1, "structure_in_HSE06": "One Al lies on a 4-fold site of Ga, with 4 N at 1.83 to 1.92 Å. One Li lies on a 4-fold site of Ga, with 4 N at 1.96 to 2.45 Å. Those two atoms are 3.16 Å apart.", "relaxation_is_a_rough_one_from_an_extended_curve_in": "r²SCAN", "relaxation_energy_eV": {"HSE06": 0.59, "DD-r²SCAN": 0.67, "HISS": 0.84, "r²SCAN": 0.38}, "phonon_energy_meV": {"HSE06": 36, "DD-r²SCAN": 38, "HISS": 39, "r²SCAN": 30}, "Huang_Rhys_factor": {"HSE06": 14.0, "DD-r²SCAN": 16.0, "HISS": 19.0, "r²SCAN": 9.3}}, {"charge": -2, "net_spin_μB": 0, "structure_in_HSE06": "One Al lies on a 4-fold site of Ga, with 4 N at 1.83 to 1.92 Å. One Li lies on a 4-fold site of Ga, with 4 N at 2.03 to 2.06 Å. Those two atoms are 3.15 Å apart.", "relaxation_energy_eV": {"HSE06": 0.8, "DD-r²SCAN": 0.83, "HISS": 0.92, "r²SCAN": 0.58}, "phonon_energy_meV": {"HSE06": 45, "DD-r²SCAN": 45, "HISS": 45, "r²SCAN": 45}, "Huang_Rhys_factor": {"HSE06": 16.0, "DD-r²SCAN": 17.0, "HISS": 19.0, "r²SCAN": 11.0}}], "electron_capture": {"reaction": "Al_Ga–Li_Ga(-1) + e⁻ → Al_Ga–Li_Ga(-2)", "centre": "repulsive", "energy_released_eV": {"HSE06": 2.05, "DD-r²SCAN": 2.24, "HISS": 2.47, "r²SCAN": 1.66}, "Marcus's_barrier_eV": {"HSE06": 0.66, "DD-r²SCAN": 0.74, "HISS": 0.72, "r²SCAN": 0.73}, "emitted_light_eV": {"HSE06": 1.25, "DD-r²SCAN": 1.41, "HISS": 1.55, "r²SCAN": 1.08}, "its_width_at_0_K_eV": {"HSE06": 0.47, "DD-r²SCAN": 0.48, "HISS": 0.49, "r²SCAN": 0.45}, "absorbed_light_that_frees_the_carrier_eV": {"HSE06": 2.64, "DD-r²SCAN": 2.91, "HISS": 3.3}, "direct_multiphonon_cross_section_at_300_K_cm²": {"HSE06": 2.2e-23, "DD-r²SCAN": 2.6e-24, "HISS": "under 1e-24", "r²SCAN": 2e-22}, "in_HSE06": {"coupling_eV_per_u½Å": 0.0055, "coupling_taken_at": "Al_Ga–Li_Ga(-1)", "Sommerfeld_factor_at_300_K": 0.034, "coefficient_at_300_K_cm³_per_s": 5.7e-16, "cross_section_cm²": {"150 K": "under 1e-24", "450 K": 2.4e-22}, "its_activation_energy_near_300_K_eV": 0.14}}, "hole_capture": {"reaction": "Al_Ga–Li_Ga(-2) + h⁺ → Al_Ga–Li_Ga(-1)", "centre": "attractive", "energy_released_eV": {"HSE06": 1.16, "DD-r²SCAN": 1.45, "HISS": 1.59, "r²SCAN": 0.7}, "barrier_rests_on_an_extended_curve_in": "HSE06, DD-r²SCAN, HISS and r²SCAN", "barrier_on_the_curves_eV": {"DD-r²SCAN": "0.3 to 0.4, by where the extension begins", "r²SCAN": 0.08}, "Marcus's_barrier_eV": {"HSE06": 0.08, "DD-r²SCAN": 0.16, "HISS": 0.14, "r²SCAN": 0.03}, "emitted_light_eV": {"HSE06": 0.57, "DD-r²SCAN": 0.78, "HISS": 0.75}, "its_width_at_0_K_eV": {"DD-r²SCAN": 0.36, "HISS": 0.45}, "absorbed_light_that_frees_the_carrier_eV": {"HSE06": 1.96, "DD-r²SCAN": 2.29, "HISS": 2.51, "r²SCAN": 1.28}, "doubts_on_the_cross_section": "The coupling along the line is very weak, as it is where symmetry forbids it, so other vibrations, or a band just past the edge, may carry the capture. An attractive centre often captures much faster through its hydrogen-like states.", "direct_multiphonon_cross_section_at_300_K_cm²": {"HSE06": 1.6e-16, "HISS": 3.3e-17, "r²SCAN": 5.3e-16}, "its_range_among_the_hybrids_in_decades": 0.7, "in_HSE06": {"coupling_eV_per_u½Å": 0.0035, "coupling_taken_at": "Al_Ga–Li_Ga(-1)", "Sommerfeld_factor_at_300_K": 23.0, "coefficient_at_300_K_cm³_per_s": 1.6e-09, "cross_section_cm²": {"150 K": 2.1e-16, "450 K": 1.7e-16}, "its_activation_energy_near_300_K_eV": 0.0}}, "agreement_between_methods": {"the_level_lies": {"in the gap's lower half": "HSE06, DD-r²SCAN, HISS and r²SCAN"}, "the_lower_barrier_on_the_curves_is": {"the hole's": "HSE06, HISS and r²SCAN"}, "the_electron's_capture_is": {"inverted": "HSE06, DD-r²SCAN, HISS and r²SCAN"}, "the_hole's_capture_is": {"inverted": "HSE06, DD-r²SCAN, HISS and r²SCAN"}, "range_of_λ_among_the_hybrids_as_percent_of_its_mean": 24}, "atoms_in_HSE06": {"orbital_that_takes_the_carrier": "By Löwdin's projections at x = 0.5 and one k-point, which can make like atoms differ, it has 63% on N7 (mostly p), and 5% on the half of the atoms that is furthest from the defect.", "bonds_and_near_distances_that_change_most_Å_from_-1_to_-2": ["N7–Li1 2.452 → 2.049", "N1–Li1 1.975 → 2.055", "N6–Li1 1.967 → 2.042", "N5–Li1 1.961 → 2.035", "N7–Ga1 1.940 → 1.878", "N7–Ga3 1.940 → 1.878"], "columns": "atom | place at x = 0, in Å from the defect's middle | move to x = 1, in Å | moments at x = 0 and 1, in μB | Bader charges likewise", "nearest_atoms": ["Al1 | -0.79 -1.36 0.11 | 0.00 0.01 0.01 | 0.00 0.00 | 2.48 2.48", "Li1 | 0.79 1.36 -0.11 | 0.01 0.00 0.24 | 0.01 0.00 | 0.87 0.87", "N1 | -0.87 0.36 -0.50 | -0.01 -0.01 -0.01 | 0.02 0.00 | -1.96 -1.96", "N2 | 0.76 -2.28 -0.49 | 0.00 0.00 0.00 | 0.00 0.00 | -1.88 -1.88", "N3 | -2.35 -2.30 -0.48 | 0.00 0.00 0.00 | 0.00 0.00 | -1.87 -1.87", "N4 | -0.79 -1.40 2.04 | 0.00 0.01 0.00 | 0.00 0.00 | -1.87 -1.87", "N5 | 2.47 0.42 -0.51 | 0.01 0.00 -0.02 | 0.02 0.00 | -1.74 -1.73", "N6 | 0.80 3.29 -0.51 | 0.00 0.01 -0.02 | 0.02 0.00 | -1.74 -1.73", "N7 | 0.80 1.37 2.34 | 0.00 0.00 -0.16 | 0.70 0.00 | -1.28 -1.73", "Ga1 | -0.84 0.42 2.71 | 0.08 0.05 -0.02 | 0.02 0.00 | 1.69 1.68", "Ga2 | 2.45 0.42 2.72 | -0.08 0.05 -0.02 | 0.02 0.00 | 1.69 1.68", "Ga3 | 0.80 3.28 2.72 | 0.00 -0.10 -0.02 | 0.02 0.00 | 1.69 1.68", "N8 | -0.80 0.45 4.67 | -0.01 0.00 0.01 | 0.04 0.00 | -1.68 -1.70", "N9 | 2.40 0.45 4.68 | 0.01 0.00 0.01 | 0.04 0.00 | -1.68 -1.70", "N10 | 0.80 3.22 4.69 | 0.00 0.01 0.01 | 0.04 0.00 | -1.68 -1.70"]}, "curves_in_HSE06": {"columns": "x | Q in u½Å | the cell's energy in eV above its own minimum, of Al_Ga–Li_Ga(-1) | of Al_Ga–Li_Ga(-2). Brackets mark a point that the curve leaves out, as one charge's electrons are changing their state there or before it, and a dash one that wasn't obtained.", "points": ["-2.26 | -4.06 | 2.594 | 5.609", "-1.65 | -2.96 | 1.395 | 3.892", "-1.08 | -1.93 | 0.598 | 2.515", "-0.53 | -0.95 | 0.143 | 1.434", "0.00 | 0.00 | 0.000 | 0.653", "0.25 | 0.45 | 0.032 | 0.380", "0.50 | 0.90 | 0.125 | 0.175", "0.75 | 1.35 | 0.272 | 0.046", "1.00 | 1.79 | (0.448) | 0.000", "1.44 | 2.59 | (0.602) | 0.166", "1.83 | 3.27 | – | 0.644", "2.17 | 3.89 | – | 1.458", "2.48 | 4.45 | – | 2.676"]}, "host_crystal": {"primitive_cell_Å": ["3.1839 0.0000 0.0000", "-1.5920 2.7574 0.0000", "0.0000 0.0000 5.1846"], "supercell_matrix": [[3, -1, 1], [-2, -3, 2], [1, -2, -2]], "nearest_image_Å": 12.6, "means_over_directions_in_r²SCAN": {"optical_permittivity": 5.43, "static_permittivity": 9.95, "mean_longitudinal_optical_phonon_meV": 91}, "masses_of_one_band_and_valley_in_HSE06": {"electron": {"density_of_states": 0.2, "harmonic_mean": 0.2}, "hole": {"density_of_states": 1.4, "harmonic_mean": 0.51}}}, "notes_on_the_results": {"notes_with_values_in_HSE06_unless_they_name_another_method": ["In HSE06 the carrier changes its orbital on the defect between the minima. The curves keep to one orbital, so barriers beyond that change are less sure."]}, "run_times": ["HSE06 relaxation and search for lower electronic states in our DFT code, 3 runs (156 atoms): 20 to 22 s each on one H100.", "HSE06 in our DFT code: both charges' relaxations, the points of both curves, and the searches for lower electronic states (156 atoms): 213 s on one H100.", "HSE06 relaxation of the perfect supercell, and band edges in the primitive cell, in our DFT code (156 atoms): 19 s on one H200.", "HSE06 electron–phonon couplings with the band edges in our DFT code (156 atoms): 137 s on one H100.", "DD-r²SCAN in our DFT code: both charges' relaxations, the points of both curves, and the searches for lower electronic states (156 atoms): 257 s on one H100.", "DD-r²SCAN relaxation of the perfect supercell, and band edges in the primitive cell, in our DFT code (156 atoms): 17 s on one H200.", "HISS in our DFT code: both charges' relaxations, the points of both curves, and the searches for lower electronic states (156 atoms): 211 s on one H100.", "HISS relaxation of the perfect supercell, and band edges in the primitive cell, in our DFT code (156 atoms): 28 s on one H200.", "r²SCAN in our DFT code: both charges' relaxations, the points of both curves, and the searches for lower electronic states (156 atoms): 920 s on 32 vCPUs (AMD EPYC 9755).", "r²SCAN relaxation of the perfect supercell, and band edges in the primitive cell, in our DFT code (156 atoms): 12 s on one H200."]}